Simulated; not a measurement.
{"formula": "SrCaMgAsP", "space_group": "Cmc2_1", "property": "Raman spectrum", "method": {"name": "harmonic modes at Γ, from force constants by displacements in r²SCAN+rVV10, and Born charges and Raman tensors by perturbation theory in r²SCAN, with Placzek's formula for a powder's areas at 532 nm and 300 K, off resonance", "program": "The DFT code, with our own scripts for the modes, their symmetries and their areas", "known_error": "In our tests on 40 insulators, half of 110 measured Raman lines were met within 1.4%, and nine in ten within 7%; the line of largest area was the one that is measured strongest in 8 of 10 crystals (whose spectra we took from memory), and no efficiency was set against a measured one."}, "notes": ["Strongest means of largest area. Widths aren't calculated, and a narrow line may stand taller.", "Only a few kinds of bond are examined in naming a mode's motion, so it may also stretch others.", "Stability away from Γ wasn't calculated.", "The remaining notes are on the crystal's structure and ground state.", "The gap in r²SCAN+rVV10 is typically 20 to 30% too narrow, by our tests."], "caution": "Some of these results are doubtful; see the notes after them.", "values": {"lines_allowed_by_symmetry": 27, "strongest_line_cm-1": 185, "strongest_line_percent_of_area": 30, "strongest_line_efficiency_1e-9_per_cm_per_sr": 470, "total_efficiency_1e-9_per_cm_per_sr": 1600, "lines": [{"frequency_cm-1": 83, "symmetry": "A1", "area_percent_of_strongest": 10, "kinetic_energy_and_motion": "Sr 63%, As 26%"}, {"frequency_cm-1": 92, "symmetry": "A2", "area_percent_of_strongest": 3, "kinetic_energy_and_motion": "Sr 89%"}, {"frequency_cm-1": 102, "symmetry": "B1", "area_percent_of_strongest": 2, "kinetic_energy_and_motion": "Sr 59%, As 25%, Ca 16%"}, {"frequency_cm-1": 103, "symmetry": "B2", "area_percent_of_strongest": "<1", "kinetic_energy_and_motion": "Sr 88%"}, {"frequency_cm-1": 107, "symmetry": "A1", "area_percent_of_strongest": 20, "kinetic_energy_and_motion": "Sr 46%, As 23%, Ca 18%"}, {"frequency_cm-1": 125, "symmetry": "A1", "area_percent_of_strongest": "<1", "kinetic_energy_and_motion": "Ca 31%, Sr 29%, As 28%"}, {"frequency_cm-1": 134, "symmetry": "A2", "area_percent_of_strongest": 12, "kinetic_energy_and_motion": "As 91%"}, {"frequency_cm-1": 136, "symmetry": "B2", "area_percent_of_strongest": "<1", "kinetic_energy_and_motion": "As 43%, P 24%"}, {"frequency_cm-1": 142, "symmetry": "B2", "area_percent_of_strongest": "<1", "kinetic_energy_and_motion": "As 47%, Sr 43%"}, {"frequency_cm-1": 165, "symmetry": "A1", "area_percent_of_strongest": 14, "kinetic_energy_and_motion": "As 44%, Ca 37%"}, {"frequency_cm-1": 168, "symmetry": "B1", "area_percent_of_strongest": 5, "kinetic_energy_and_motion": "As 40%, P 23%, Mg 21%"}, {"frequency_cm-1": 168, "symmetry": "A2", "area_percent_of_strongest": 11, "kinetic_energy_and_motion": "Ca 86%"}, {"frequency_cm-1": 172, "symmetry": "A2", "area_percent_of_strongest": 10, "kinetic_energy_and_motion": "P 49%, Mg 34%"}, {"frequency_cm-1": 182, "symmetry": "B2", "area_percent_of_strongest": 16, "kinetic_energy_and_motion": "Ca 39%, As 32%, P 22%"}, {"frequency_cm-1": 185, "symmetry": "A1", "area_percent_of_strongest": 100, "kinetic_energy_and_motion": "P 43%, Ca 23%, As 20%"}, {"frequency_cm-1": 188, "symmetry": "A1", "area_percent_of_strongest": 27, "kinetic_energy_and_motion": "Ca 52%, P 25%"}, {"frequency_cm-1": 191, "symmetry": "B2", "area_percent_of_strongest": 8, "kinetic_energy_and_motion": "Ca 39%, Mg 34%, As 19%"}, {"frequency_cm-1": 205, "symmetry": "B1", "area_percent_of_strongest": 5, "kinetic_energy_and_motion": "Ca 55%, P 24%"}, {"frequency_cm-1": 219, "symmetry": "B2", "area_percent_of_strongest": 4, "kinetic_energy_and_motion": "P 42%, As 23%, Ca 17%"}, {"frequency_cm-1": 222, "symmetry": "A1", "area_percent_of_strongest": 27, "kinetic_energy_and_motion": "Mg 74%; stretches Mg–As"}, {"frequency_cm-1": 232, "symmetry": "A1", "area_percent_of_strongest": 8, "kinetic_energy_and_motion": "P 60%, Mg 31%"}, {"frequency_cm-1": 242, "symmetry": "B2", "area_percent_of_strongest": 3, "kinetic_energy_and_motion": "P 65%, Ca 26%"}, {"frequency_cm-1": 278, "symmetry": "B2", "area_percent_of_strongest": "<1", "kinetic_energy_and_motion": "Ca 49%, Mg 42%"}, {"frequency_cm-1": 297, "symmetry": "B2", "area_percent_of_strongest": 5, "kinetic_energy_and_motion": "Mg 76%, P 18%; stretches Mg–As and Mg–P"}, {"frequency_cm-1": 323, "symmetry": "A1", "area_percent_of_strongest": 40, "kinetic_energy_and_motion": "Mg 56%, P 32%"}, {"frequency_cm-1": 342, "symmetry": "B1", "area_percent_of_strongest": "<1", "kinetic_energy_and_motion": "Mg 58%, P 40%; stretches Mg–P"}, {"frequency_cm-1": 342, "symmetry": "A2", "area_percent_of_strongest": "<1", "kinetic_energy_and_motion": "Mg 58%, P 42%; stretches Mg–P"}], "optical_modes_by_where_symmetry_allows_them": {"Raman": "5A2", "Raman and infrared": "9A1 + 4B1 + 9B2"}, "mean_electronic_permittivity": 7.34}, "structure": {"cell": {"a": 4.305, "b": 16.632, "c": 7.163}, "sites": [["Sr", "4a", 0, 0.2038, 0], ["Ca", "4a", 0, 0.0328, 0.3295], ["Mg", "4a", 0, 0.4041, 0.1667], ["As", "4a", 0, 0.4405, 0.5368], ["P", "4a", 0, 0.168, 0.5753]], "relaxed_in": "r²SCAN+rVV10", "starting_structure": "a calculated one from the Open Quantum Materials Database"}, "ground_state": {"method": "r²SCAN+rVV10", "program": "dft", "energy_above_hull_meV_per_atom": 1, "magnetic_order": "none"}, "notes_on_the_results": {"notes": ["In the vibration at 185 cm⁻¹, with the largest move of an atom taken as 0.1 Å, the first-order changes of length include +0.02 Å for Mg–P (2.55 Å long), +0.04 Å for Mg–As (2.72 to 2.75 Å long), −0.02 Å for Ca–P (2.86 Å long), −0.07 to +0.07 Å for Ca–As (3.03 to 3.04 Å long) and −0.06 to +0.10 Å for Sr–P (3.08 to 3.10 Å long, and changing most at 3.10).", "With a least direct gap of only 1.66 eV in r²SCAN+rVV10, the Raman strengths are rough, and in our test a gap of 1.2 eV gave ZnO the wrong strongest line. They grow fast as a gap narrows, so any error in the gap shows in them, and a laser of 2.33 eV that is near the real gap, or above it, gives other strengths, by resonance.", "Polar modes are given at their transverse frequencies, with only the Raman area that is scattered within about 15 cm⁻¹ of those. Their longitudinal and oblique waves scatter at other frequencies, up to 376 cm⁻¹, and are left out of the lines, the total and the shares."]}, "run_times": {"this_property": ["r²SCAN+rVV10 finite-difference Γ-point phonons with their ground state (10 atoms, 60 k-points): 76 s on 16 vCPUs (Intel Xeon).", "r²SCAN DFPT permittivity and Born charges with their ground state (10 atoms, 60 k-points, 270-point k-mesh for the density and further k-points of its own for the field's response): 59 s on 16 vCPUs (AMD EPYC).", "r²SCAN DFPT Raman tensors and χ⁽²⁾ with their ground state (10 atoms, 48 k-points, 162-point k-mesh for the density and further k-points of its own for the field's response): 9.5 min on 16 vCPUs (Intel Xeon).", "Together these used 3.1 vCPU-hours."]}}